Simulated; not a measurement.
{"formula": "Hf5CoSn3", "space_group": "P6_3/mcm", "property": "relaxed structure and formation energy", "method": {"name": "r²SCAN", "program": "dft", "known_error": "On magnetic metals in our tests, it missed measured formation enthalpies by 0.08 eV per atom and volumes by 2% on average. Its competing phases and elements may have used any of our builds. Put on one zero, their energies agreed within 0.13 meV per atom in nine of ten, but about one magnetic run in fifty ended in another state."}, "notes": ["A learned potential took the relaxation's first steps, and DFT finished it. No distortion of lower symmetry was looked for, except any that an order of spins or orbitals brings, so the crystal may be unstable against one.", "The values with spin–orbit coupling rest on a further run, with no atom moved and the spins started along c. All the others leave it out.", "The hull is built from a list of measured and predicted phases of these elements, in the same method. Most of those were relaxed by a learned potential and then loosely by DFT, which in a few left the potential's cell as it was.", "In our tests the cohesive energies of 22 transition metals missed by 0.4 eV per atom on average, and a compound carries its elements' errors in proportion.", "The states at the Fermi level are averaged over about 0.1 eV.", "A label such as Hf1 counts that element's sites, in the structure's order.", "The formation energy is relative to hcp Hf, ferromagnetic fcc Co (lower in r²SCAN than its usual form) and grey Sn.", "Our list of phases has no other structure of this formula, so none was compared.", "The relaxed crystal is itself among the listed phases, one from the Materials Project.", "r²SCAN puts the magnetic metals Cr, Fe and Co too low in energy beside many of their compounds, so one that has been made can seem unstable, most of all where that element is among its competing phases. In our tests, the formation energies of CoSb, Co₂P, Zr₂Co, HfCo₂, FeGe, FeSi and Cr₃Si lay about 0.1 to 0.2 eV per atom above measured ones, but those of Pt's alloys with Cr or Fe (CrPt₃, FePt, FePt₃ and Fe₃Pt) lay about as far below. r²SCAN puts grey tin, the reference for Sn, about 0.1 eV per atom too far below white tin, the metal (against the real difference in Mehl et al., arXiv:2010.07168). So a metal's formation energy can be about 0.1 eV too high for each Sn atom, as our fit to measured intermetallics also finds, with a wide scatter. That changes its energy above the hull only where elemental Sn is a competing phase.", "r²SCAN can give a metal moments that are too large, or that the real one lacks, and can choose the wrong order."], "structure": {"cell": {"a": 8.564, "c": 5.766}, "sites": [["Hf", "4d", "1/3", "2/3", 0], ["Hf", "6g", 0.2498, 0, 0.25], ["Co", "2b", 0, 0, 0], ["Sn", "6g", 0.6045, 0, 0.25]], "relaxed_in": "r²SCAN", "before_relaxation": {"source": "a calculated one from the Materials Project", "space_group": "P6_3/mcm", "cell": {"a": 8.553, "c": 5.754}, "sites": [["Hf", "4d", "1/3", "2/3", 0], ["Hf", "6g", 0.2485, 0, 0.25], ["Co", "2b", 0, 0, 0], ["Sn", "6g", 0.6037, 0, 0.25]]}}, "values": {"formation_energy_eV_per_atom": -0.412, "energy_above_hull_meV_per_atom": 18, "cohesive_energy_eV_per_atom": 5.56, "band_gap_eV": 0.0, "states_at_fermi_level_per_eV_per_atom": 0.67, "unenhanced_sommerfeld_coefficient_mJ_per_K2_per_mol_of_atoms": 1.57, "density_g_per_cm3": 11.86, "volume_Å3_per_atom": 20.35, "magnetic_order": "ferromagnetic", "kind_of_order_is_decided_in_this_method": true, "net_moment_μB_per_formula_unit": 0.72, "formation_energy_with_spin_orbit_eV_per_atom": -0.416, "band_gap_with_spin_orbit_eV": 0.0, "states_at_fermi_level_with_spin_orbit_per_eV_per_atom": 0.68, "dimensions_of_bonding": 3, "is_polar": false, "nearest_neighbours_Å": {"Hf–Co": 2.58, "Hf–Hf": 2.88, "Hf–Sn": 2.97}, "neighbours": {"Hf1": "8 Hf (2 at 2.88 and 6 at 3.57 Å) and 6 Sn at 3.00 Å", "Hf2": "2 Co at 2.58 Å (68° apart), 5 Sn (2 at 2.97, 1 at 3.04 and 2 at 3.14 Å) and 8 Hf (4 at 3.57 and 4 at 3.59 Å)", "Co": "6 Hf at 2.58 Å and 2 Co at 2.88 Å", "Sn": "9 Hf at 2.97 to 3.14 Å and 2 Sn at 3.39 Å"}, "shortest_distances_of_other_pairs_Å": {"Co–Sn": 3.68}, "lowest_mixture_of_other_formulas": [{"formula": "Hf5Sn4", "space_group": "P6_3/mcm", "share_of_atoms": 0.6, "formation_energy_eV_per_atom": -0.436, "structure_is_from": "the Materials Project"}, {"formula": "HfCo", "space_group": "Pm-3m", "share_of_atoms": 0.222, "formation_energy_eV_per_atom": -0.412, "structure_is_from": "the Materials Project"}, {"formula": "Hf5Sn3", "space_group": "P6_3/mcm", "share_of_atoms": 0.178, "formation_energy_eV_per_atom": -0.433, "structure_is_from": "the Materials Project"}], "energy_above_that_mixture_meV_per_atom": 18}, "run_times": {"relaxation_and_ground_state": ["The learned potential PET-OMat, first guess at the structure, which DFT may not use (18 atoms): 12 s on 4 vCPUs (AMD EPYC).", "r²SCAN single point, 9 runs: from 37 s (18 atoms, 175 k-points, spin-polarised, light settings) to 3.5 min (36 atoms, 162 k-points, spin-polarised) on 4 vCPUs, summing to 13 min.", "r²SCAN single point (18 atoms, 200 k-points, spin-polarised, light settings): 28 s on 16 vCPUs (Intel Xeon Platinum 8375C).", "r²SCAN single point, 3 runs (36 atoms, spin-polarised, light settings): from 6 s (126 k-points) to 8 s (144 k-points) on one H100 GPU, summing to 20 s.", "r²SCAN relaxation (18 atoms, 175 k-points, spin-polarised, 5 steps): 3.8 min on 4 vCPUs (Intel Xeon Platinum 8124M).", "r²SCAN relaxation (18 atoms, 324 k-points, spin-polarised, 4 steps): 6 s on one H100 GPU.", "r²SCAN relaxation (36 atoms, 162 k-points, spin-polarised, 4 steps): 2.5 min on 16 vCPUs (AMD EPYC).", "r²SCAN single point with band energies (18 atoms, 324 k-points, bands at 78 k-points, spin-polarised): 60 s on 16 vCPUs (AMD EPYC).", "r²SCAN single point with density of states (18 atoms, 80 k-points, 640-point k-mesh for the density of states, spin-polarised): 31 s on 16 vCPUs (AMD EPYC).", "r²SCAN+SOC single point with density of states (18 atoms, 80 k-points, 640-point k-mesh for the density of states): 2.1 min on 16 vCPUs (AMD EPYC).", "Together these used 2.9 vCPU-hours and 25 s of an H100."]}}